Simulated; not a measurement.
{"formula": "LiSr2NH2", "space_group": "Pnma", "property": "lattice thermal conductivity", "of": {"temperature_K": 300}, "method": {"name": "the phonons' Boltzmann equation with three-phonon, four-phonon and isotope scattering, and wave-like tunnelling between branches, on forces from r²SCAN", "program": "The DFT code, phono3py 4.13 and FourPhonon 1.3, with our own scripts for the force constants", "known_error": "In our test of r²SCAN near 300 K on 7 crystals with such strongly damped phonons, it was typically a factor of 1.4 from the measured value, and mostly too low. None of those was a metal or a magnet, or held hydrogen."}, "notes": ["The crystal is taken as perfectly ordered, and any mixing of its elements on one kind of site, as in a solid solution, would usually lower the conductivity, and greatly if their masses differ widely.", "The conductivity is a mean over directions, for the perfect lattice as it is at 0 K, whether or not that survives to this temperature.", "The force constants were fitted to the forces in 58 randomly displaced supercells, with Born charges found by perturbation theory with r²SCAN.", "The strongest bonds set the cubic forces' share, which says little of a loosely held atom.", "The carriers' medians are weighted by the heat that each mode carries, and that of the free path needn't be the product of the other two. These medians follow whichever modes still carry the heat, so more scattering can raise them.", "The carriers' speed along a direction is only its part that way, and the figures that name no direction are of the mean.", "Branches are counted from the lowest at each wavevector.", "The phonons' mesh has 273 wavevectors, and a listed mode's share of the heat is that of all its equivalent wavevectors together. The modes nearest Γ also stand for the longer waves that the mesh misses, so their shares, and those of the lowest frequencies, depend on the mesh.", "Tunnelling between branches is in the conductivity, and is left out of the shares of the heat and of the medians.", "Hydrogen's zero-point motion is large, and its effect on the force constants is left out. In our test, r²SCAN gave LiH 1.5 times its measured conductivity, and NaH 3 times a pressed pellet's.", "An element's sites are numbered in the order in which the structure lists them.", "Wavevectors q are in the reciprocal axes of the conventional cell.", "The remaining notes are on the crystal's structure and ground state.", "The gap in r²SCAN is typically 20 to 30% too narrow, by our tests."], "caution": "Some of these results are doubtful; see the notes after them.", "structure": {"cell": {"a": 7.23, "b": 3.797, "c": 14.646}, "sites": [["Li", "4c", 0.1199, 0.25, 0.2264], ["Sr", "4c", 0.1181, 0.25, 0.916], ["Sr", "4c", 0.1403, 0.25, 0.6043], ["N", "4c", 0.1278, 0.25, 0.0951], ["H", "4c", 0.1149, 0.25, 0.4308], ["H", "4c", 0.3575, 0.25, 0.7722]], "relaxed_in": "r²SCAN", "starting_structure": "a calculated one from the Materials Project"}, "values": {"conductivity_W_per_m_K": 4.1, "conductivity_by_axis_W_per_m_K": {"a": 3.3, "b": 7.0, "c": 2.0}, "isotopically_pure_conductivity_W_per_m_K": 4.1, "conductivity_in_100_nm_grains_W_per_m_K": 2.8, "conductivity_by_axis_within_one_100_nm_grain_W_per_m_K": {"a": 2.4, "b": 5.0, "c": 1.1}, "frequency_below_which_heat_is_carried_in_100_nm_grains_cm-1": {"50%": 62, "90%": 156}, "percent_of_heat_by_the_lowest_three_branches_in_100_nm_grains": 40, "lattice_thermal_diffusivity_mm2_per_s": 2.3, "isochoric_heat_capacity_MJ_per_m3_K": 1.8, "heat_carriers": {"median_free_path_nm": 34, "median_speed_km_per_s": 2.5, "median_lifetime_ps": 12, "percent_of_heat_capacity_that_carries_half_the_heat": 1.1}, "heat_carriers_along_the_best_direction": {"median_speed_km_per_s": 2.2, "median_lifetime_ps": 9.3, "percent_of_heat_capacity_that_carries_half_the_heat": 1.0}, "heat_carriers_along_the_worst_direction": {"median_speed_km_per_s": 2.2, "median_lifetime_ps": 31, "percent_of_heat_capacity_that_carries_half_the_heat": 0.08}, "frequency_below_which_heat_is_carried_cm-1": {"50%": 50, "90%": 137}, "percent_of_heat_by_frequency_cm-1": {"0 to 40": 39, "40 to 60": 22, "60 to 80": 13, "80 to 100": 9, "100 to 120": 4, "120 to 140": 4, "140 to 160": 3, "160 to 180": 1, "180 to 200": 0, "over 200": 5}, "percent_of_heat_by_branch": {"1": 14, "2": 20, "3": 14, "4": 12, "5": 10, "6": 6, "7 to 72": 24}, "modes_that_carry_the_most_heat": [{"branch": 3, "at": "q = (0, 0, 1/3)", "equivalent_wavevectors": 2, "frequency_cm-1": 25, "speed_km_per_s": 3.1, "lifetime_ps": 100, "percent_of_heat": 4.5}, {"branch": 2, "at": "q = (0, 1/13, 0)", "equivalent_wavevectors": 2, "frequency_cm-1": 22, "speed_km_per_s": 3.2, "lifetime_ps": 110, "percent_of_heat": 3.9}, {"branch": 5, "at": "q = (0, 1/13, 1/3)", "equivalent_wavevectors": 4, "frequency_cm-1": 50, "speed_km_per_s": 4.7, "lifetime_ps": 26, "percent_of_heat": 3.9}, {"branch": 4, "at": "q = (0, 1/13, 0)", "equivalent_wavevectors": 2, "frequency_cm-1": 37, "speed_km_per_s": 5.4, "lifetime_ps": 37, "percent_of_heat": 3.7}, {"branch": 2, "at": "q = (1/7, 1/13, 0)", "equivalent_wavevectors": 4, "frequency_cm-1": 31, "speed_km_per_s": 3.2, "lifetime_ps": 42, "percent_of_heat": 2.6}, {"branch": 3, "at": "q = (1/7, 0, 0)", "equivalent_wavevectors": 2, "frequency_cm-1": 34, "speed_km_per_s": 4.9, "lifetime_ps": 31, "percent_of_heat": 2.5}, {"branch": 5, "at": "q = (1/7, 1/13, 1/3)", "equivalent_wavevectors": 8, "frequency_cm-1": 54, "speed_km_per_s": 4.1, "lifetime_ps": 12, "percent_of_heat": 2.4}, {"branch": 1, "at": "q = (1/7, 1/13, 0)", "equivalent_wavevectors": 4, "frequency_cm-1": 25, "speed_km_per_s": 2.9, "lifetime_ps": 41, "percent_of_heat": 2.1}], "heat_capacity_weighted_anharmonic_linewidth_percent_of_frequency": 4.3, "cubic_forces_at_classical_thermal_displacements_percent_of_harmonic": 20, "four_phonon_percent_of_heat_carrying_phonons_scattering": 8, "tunnelling_percent_of_conductivity": 8}, "ground_state": {"method": "r²SCAN", "program": "dft", "energy_above_hull_meV_per_atom": 46, "magnetic_order": "none"}, "notes_on_the_results": {"notes": ["The conductivity would be 9% higher without four-phonon scattering, and 1% lower in the relaxation-time approximation.", "Our own correction for the longest sound waves, which phono3py's mesh samples poorly, gives 14% of the conductivity.", "The grains' walls are taken to scatter every phonon. The conductivity in grains includes 0.31 W/(m K) of tunnelling, which was calculated again with the walls' scattering added to the modes' widths. The values by axis within one grain include tunnelling.", "Tunnelling isn't calculated again for the mean values without four-phonon scattering and with one isotope of each element, but is held at 0.31 W/(m K).", "By the fitted force constants, the lowest optical mode at Γ is 26 cm⁻¹, moving the atoms mostly along a, with 91% of its kinetic energy on Sr (46% on Sr1 and 45% on Sr2); and the lowest mode of the waves that double the cell, at q = (0, 0, 1/2), is 17 cm⁻¹, moving the atoms mostly along a, with 90% of its kinetic energy on Sr (45% on Sr1 and 45% on Sr2). Under 40 cm⁻¹ the fit can be off by tens of cm⁻¹, and can hide a weak instability. A mode can be low because its atoms are heavy, so these shares needn't show which atom is held most loosely.", "At 300 K its phonons are strongly damped. Heat then also shifts their frequencies, which is left out, and can change the value by a third or more.", "A separate calculation of its harmonic spectrum, by frozen waves, found no imaginary mode at its own wavevectors."]}, "run_times": {"this_property": ["Drawing of randomly displaced supercells: 2 s on 4 vCPUs (AMD EPYC).", "r²SCAN single point, 62 runs: from 6 s (120 atoms, 2 k-points) to 52 s (120 atoms, 16 k-points) on 16 vCPUs, summing to 18 min.", "r²SCAN DFPT permittivity and Born charges with their ground state (24 atoms, 36 k-points, further k-points of its own for the field's response): 17 s on 16 vCPUs (AMD EPYC).", "phono3py and FourPhonon, phonon Boltzmann transport with three-phonon scattering and randomly sampled four-phonon processes, after a fit of force constants to given forces (24 atoms, 273 three-phonon q-points): 3.6 min on 16 vCPUs (Intel Xeon).", "Together these used 5.8 vCPU-hours."]}}